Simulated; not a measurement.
{"formula": "Sc3RhIn3Si2", "space_group": "P-62m", "property": "relaxed structure and formation energy", "method": {"name": "r²SCAN", "program": "dft", "known_error": "On alloys and other crystals with few anions or none in our tests, it missed measured formation enthalpies by 0.05 eV per atom and volumes by 1.5% on average. Its competing phases and elements may have used any of our builds. Put on one zero, their energies agreed within 0.13 meV per atom in nine of ten, but about one magnetic run in fifty ended in another state."}, "notes": ["A learned potential took the relaxation's first steps, and DFT finished it. No distortion of lower symmetry was looked for, except any that an order of spins or orbitals brings, so the crystal may be unstable against one.", "The hull is built from a list of measured and predicted phases of these elements, in the same method. Most of those were relaxed by a learned potential and then loosely by DFT, which in a few left the potential's cell as it was.", "In our tests the cohesive energies of 22 transition metals missed by 0.4 eV per atom on average, and a compound carries its elements' errors in proportion.", "The states at the Fermi level are averaged over about 0.1 eV.", "The formation energy is relative to hcp Sc (ferromagnetic in r²SCAN, unlike the real metal; the moments lower that metal by about 40 meV per Sc atom), fcc Rh, tetragonal In and diamond Si.", "Our list of phases has no other structure of this formula, so none was compared."], "values": {"formation_energy_eV_per_atom": -0.652, "energy_above_hull_meV_per_atom": 114, "cohesive_energy_eV_per_atom": 4.44, "band_gap_eV": 0.0, "states_at_fermi_level_per_eV_per_atom": 0.3, "unenhanced_sommerfeld_coefficient_mJ_per_K2_per_mol_of_atoms": 0.72, "density_g_per_cm3": 6.09, "volume_Å3_per_atom": 19.35, "magnetic_order": "none", "dimensions_of_bonding": 3, "is_polar": false, "nearest_neighbours_Å": {"In–Si": 2.66, "Rh–In": 2.71, "Sc–Rh": 2.85}, "neighbours": {"Sc": "1 Rh at 2.85 Å, 4 Si at 2.95 Å, 6 In (2 at 3.14 and 4 at 3.23 Å) and 4 Sc at 3.67 Å", "Rh": "6 In at 2.71 Å and 3 Sc at 2.85 Å", "In": "2 Si at 2.66 Å, 2 Rh at 2.71 Å, 2 In at 3.06 Å and 6 Sc (2 at 3.14 and 4 at 3.23 Å)", "Si": "3 In at 2.66 Å and 6 Sc at 2.95 Å"}, "lowest_mixture_of_other_formulas": [{"formula": "ScIn3", "space_group": "Pm-3m", "share_of_atoms": 0.444, "formation_energy_eV_per_atom": -0.396, "structure_is_from": "the Materials Project"}, {"formula": "Sc3RhSi3", "space_group": "Pnma", "share_of_atoms": 0.389, "formation_energy_eV_per_atom": -1.013, "structure_is_from": "the Materials Project"}, {"formula": "ScRhSi", "space_group": "Pnma", "share_of_atoms": 0.167, "formation_energy_eV_per_atom": -1.174, "structure_is_from": "the Materials Project"}], "energy_above_that_mixture_meV_per_atom": 114}, "structure": {"cell": {"a": 6.992, "c": 4.114}, "sites": [["Sc", "3f", 0.4074, 0, 0], ["Rh", "1a", 0, 0, 0], ["In", "3g", 0.7471, 0, 0.5], ["Si", "2d", "1/3", "2/3", 0.5]], "relaxed_in": "r²SCAN", "before_relaxation": {"source": "a calculated one from the Alexandria database", "space_group": "P-62m", "cell": {"a": 7.038, "c": 4.112}, "sites": [["Sc", "3f", 0.4076, 0, 0], ["Rh", "1a", 0, 0, 0], ["In", "3g", 0.7455, 0, 0.5], ["Si", "2d", "1/3", "2/3", 0.5]]}}, "notes_on_the_results": {"notes": ["No lower state came from starting with parallel spins."]}, "run_times": {"relaxation_and_ground_state": ["The learned potential PET-MAD, first guess at the structure, which DFT may not use (9 atoms): 12 s on 4 vCPUs (AMD EPYC).", "r²SCAN single point, 5 runs (9 atoms): from 10 s (225 k-points, light settings) to 31 s (225 k-points, spin-polarised, light settings) on 4 vCPUs (Intel Xeon), summing to 99 s.", "r²SCAN relaxation (9 atoms, 243 k-points, 5 steps): 33 s on 4 vCPUs (Intel Xeon).", "r²SCAN relaxation (9 atoms, 588 k-points, 3 steps): 17 s on 16 vCPUs (Intel Xeon).", "r²SCAN single point with band energies (9 atoms, 360 k-points, bands at 134 k-points): 15 s on 16 vCPUs (Intel Xeon).", "Together these used 18 vCPU-minutes."]}}